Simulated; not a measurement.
{"formula": "SrGaN", "space_group": "P4/nmm", "property": "relaxed structure and formation energy", "method": {"name": "r²SCAN", "program": "dft", "known_error": "On compounds other than oxides and halides in our tests, it missed measured formation enthalpies by 0.06 eV per atom and volumes by 1.6% on average. Its competing phases and elements may have used any of our builds. Put on one zero, their energies agreed within 0.13 meV per atom in nine of ten, but about one magnetic run in fifty ended in another state."}, "notes": ["A learned potential took the relaxation's first steps, and DFT finished it. No distortion of lower symmetry was looked for, except any that an order of spins or orbitals brings, so the crystal may be unstable against one.", "The hull is built from a list of measured and predicted phases of these elements, in the same method. Most of those were relaxed by a learned potential and then loosely by DFT, which in a few left the potential's cell as it was.", "The states at the Fermi level are averaged over about 0.1 eV.", "The formation energy is relative to fcc Sr (ferromagnetic in r²SCAN, unlike the real metal; the moments lower that metal by about 8 meV per Sr atom), α-Ga and N₂ molecules.", "Our list of phases has no other structure of this formula, so none was compared."], "structure": {"origin_choice": 2, "cell": {"a": 3.805, "c": 7.744}, "sites": [["Sr", "2c", 0.25, 0.25, 0.1567], ["Ga", "2c", 0.25, 0.25, 0.5813], ["N", "2c", 0.25, 0.25, 0.8188]], "relaxed_in": "r²SCAN", "before_relaxation": {"source": "a calculated one, made by putting other elements into a structure from the Materials Project or the Crystallography Open Database and relaxing it with the learned potential PET-OMat", "space_group": "P4/nmm", "origin_choice": 2, "cell": {"a": 3.839, "c": 7.822}, "sites": [["Sr", "2c", 0.25, 0.25, 0.1572], ["Ga", "2c", 0.25, 0.25, 0.5835], ["N", "2c", 0.25, 0.25, 0.8212]]}}, "values": {"formation_energy_eV_per_atom": -0.722, "energy_above_hull_meV_per_atom": 22, "cohesive_energy_eV_per_atom": 3.86, "band_gap_eV": 0.0, "states_at_fermi_level_per_eV_per_atom": 0.17, "unenhanced_sommerfeld_coefficient_mJ_per_K2_per_mol_of_atoms": 0.4, "density_g_per_cm3": 5.08, "volume_Å3_per_atom": 18.68, "magnetic_order": "none", "dimensions_of_bonding": 3, "is_polar": false, "nearest_neighbours_Å": {"Ga–N": 1.84, "Sr–N": 2.62}, "neighbours": {"Sr": "5 N (1 at 2.62 and 4 at 2.70 Å) and 5 Ga (1 at 3.29 and 4 at 3.37 Å) [SrN₅ square pyramid]", "Ga": "1 N at 1.84 Å, 4 Ga at 2.97 Å and 5 Sr (1 at 3.29 and 4 at 3.37 Å)", "N": "1 Ga at 1.84 Å and 5 Sr (1 at 2.62 and 4 at 2.70 Å) [NGaSr₅ octahedron, angles 86 to 94°]"}, "shortest_distances_of_other_pairs_Å": {"Sr–Sr": 3.62}, "lowest_mixture_of_other_formulas": [{"formula": "Sr3Ga2N4", "space_group": "Pnna", "share_of_atoms": 0.75, "formation_energy_eV_per_atom": -0.791, "structure_is_from": "the Materials Project"}, {"formula": "SrGa2", "space_group": "P6/mmm", "share_of_atoms": 0.25, "formation_energy_eV_per_atom": -0.602, "structure_is_from": "the Materials Project"}], "energy_above_that_mixture_meV_per_atom": 22}, "notes_on_the_results": {"notes": ["Through its 5 N, Sr shares edges with 8 Sr, and corners with 4 Sr (Sr–N–Sr 172°). That count leaves out Ga.", "The relaxed crystal is itself among the listed phases, one built by analogy with a form of CaGaN.", "No moments survive from a start with parallel spins."]}, "run_times": {"relaxation_and_ground_state": ["r²SCAN single point, 4 runs (6 atoms): from 2 s (294 k-points, light settings) to 11 s (810 k-points) on 4 vCPUs, summing to 24 s.", "r²SCAN relaxation (6 atoms, 384 k-points, 5 steps): 15 s on 4 vCPUs (Intel Xeon Platinum 8488C).", "r²SCAN single point with band energies (6 atoms, 384 k-points, bands at 175 k-points): 7 s on 4 vCPUs (Intel Xeon 6975P-C).", "Together these used 3.1 vCPU-minutes."]}}